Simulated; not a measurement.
{"formula": "Tl2CeS3", "space_group": "C2/m", "property": "spin–orbit splittings at the band edges", "method": {"name": "r²SCAN with spin–orbit coupling", "program": "dft", "known_error": "In our tests on 11 semiconductors with no atom heavier than tellurium, r²SCAN's split-off energies were typically 5% under the measured ones (in Carrier and Wei, arXiv:cond-mat/0403409), while its gaps are usually too narrow, and its spin splittings have had only one test against measurement (Sakano et al., arXiv:1205.3005)."}, "notes": ["The bands, and so the gap, were made self-consistent with spin–orbit coupling, with no atom moved.", "The crystal has an inversion, which with time reversal keeps every level twofold, so no band's spins are split.", "Coordinates of k are in the reciprocal axes of the conventional cell.", "The remaining notes are on the crystal's structure and ground state.", "r²SCAN leaves the 4f electron of trivalent Ce at the Fermi level, which can make an insulator a metal. A partly filled 4f shell has several states in r²SCAN, and a calculation can end in one that is up to 0.1 eV per atom above the lowest.", "Without spin–orbit coupling, a narrow gap in r²SCAN+rVV10 of a compound of Sb, Te, Hg or Tl can be too wide as well as too narrow."], "caution": "The crystal's structure or ground state is in some doubt; see the notes after the results.", "structure": {"cell": {"a": 7.326, "b": 12.382, "c": 7.62, "beta": 107.42}, "sites": [["Tl", "2a", 0, 0, 0], ["Tl", "2d", 0, 0.5, 0.5], ["Tl", "4g", 0, 0.3487, 0], ["Ce", "4h", 0, 0.1692, 0.5], ["S", "4i", 0.191, 0, 0.6973], ["S", "8j", 0.2371, 0.1892, 0.2817]], "relaxed_in": "r²SCAN+rVV10", "starting_structure": "a calculated one from the Alexandria database"}, "values": {"r²SCAN_gap_without_the_coupling_eV": 0.54, "r²SCAN_gap_with_the_coupling_eV": 0.46, "valence_top_at": "near k = (0.01, 0.52, −0.01)", "conduction_bottom_at": "Γ", "valence_spin_splitting_meV": 0, "valence_spin_splitting_coefficient_α_eV_Å": 0, "conduction_spin_splitting_meV": 0, "conduction_spin_splitting_coefficient_α_eV_Å": 0}, "ground_state": {"method": "r²SCAN+rVV10", "program": "dft", "energy_above_hull_meV_per_atom": 25, "magnetic_order": "none"}, "notes_on_the_results": {"notes": ["Without the coupling, neither edge is a threefold level that lies clear of the other bands, so no split-off energy is given.", "The remaining notes are on the crystal's structure and ground state.", "Its Ce comes out tetravalent, with no moment, which is doubtful in a compound without N, O, F or Cl: in our tests Ce was trivalent in all 30 such compounds that had a gap and a measured structure, though most of their formulas ask for that. So the real crystal, if it exists, may have moments on Ce, and then a narrower gap or none, whatever the method's usual error."]}, "run_times": {"this_property": ["r²SCAN single point, 2 runs (12 atoms): 11 s (30 k-points) and 30 s (135 k-points) on 4 vCPUs (Intel Xeon).", "r²SCAN single point with band energies, 3 runs (12 atoms, 84 k-points): from 7 s (bands at 31 k-points) to 13 s (bands at 45 k-points) on 16 vCPUs, summing to 28 s.", "r²SCAN+SOC single point with band energies (12 atoms, 45 k-points, with a search for the band edges over many further k-points): 16 s on 16 vCPUs (Intel Xeon).", "Together these used 14 vCPU-minutes."]}}